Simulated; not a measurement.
{"formula": "InSeS", "space_group": "P2_1/c", "property": "electric field gradients and quadrupole couplings", "method": {"name": "r²SCAN+rVV10", "program": "dft", "known_error": "In our tests on 74 crystals, 83 quadrupole couplings of various elements lay typically 10% from the measured ones, and within 25% four times in five, though small ones can be far off."}, "notes": ["The gradients are for atoms at rest. Vzz is the tensor's principal value of largest size. A coupling is the size of eQVzz/h, for the isotope's tabulated quadrupole moment Q (Stone, IAEA, INDC(NDS)-0833, 2021).", "Spin–orbit coupling is left out, which can move the gradients at and beside In. In our tests it moved some heavy elements' by next to nothing, and Bi's in Bi₂Se₃ by over half.", "The remaining notes are on the crystal's structure and ground state.", "The gap in r²SCAN+rVV10 is typically 20 to 30% too narrow, by our tests."], "values": {"sites": {"In": {"Vzz_1e21_V_per_m2": 10.2, "asymmetry": 0.17, "Vzz_axis": "at 87° to its shortest bond (to S)", "isotope": "115In", "quadrupole_coupling_size_MHz": 190, "highest_NQR_line_MHz": 31.6}, "Se": {"Vzz_1e21_V_per_m2": 46.0, "asymmetry": 0.08}, "S": {"Vzz_1e21_V_per_m2": -8.02, "asymmetry": 0.38, "isotope": "33S", "quadrupole_coupling_size_MHz": 13.5, "highest_NQR_line_MHz": 6.88}}}, "structure": {"cell": {"a": 5.402, "b": 8.576, "c": 6.69, "beta": 91.77}, "sites": [["In", "4e", 0.0271, 0.0781, 0.2452], ["Se", "4e", 0.3508, 0.5966, 0.5383], ["S", "4e", 0.1678, 0.1604, 0.5877]], "relaxed_in": "r²SCAN+rVV10", "starting_structure": "a calculated one from the Alexandria database"}, "ground_state": {"method": "r²SCAN+rVV10", "program": "dft", "energy_above_hull_meV_per_atom": 94, "magnetic_order": "none"}, "notes_on_the_results": {"notes": ["By Löwdin's projections, In's p orbital along the axis of Vzz holds 0.49 electrons, and the two across it 0.53 each on average. These counts move charge from anions to cations, so they compare only between sites with like neighbours, and to about 0.03 electron. In our tests an imbalance of under 0.2 electron followed the gradient poorly."]}, "run_times": {"this_property": ["r²SCAN+rVV10 single point with electric field gradients (12 atoms, 120 k-points): 8 s on 16 vCPUs (AMD EPYC).", "r²SCAN+rVV10 single point (12 atoms, 120 k-points): 9 s on 16 vCPUs (AMD EPYC).", "Together these used 4.5 vCPU-minutes."]}}